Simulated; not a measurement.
{"formula": "MgHf2Ag", "space_group": "P4mm", "property": "plasma frequency and Fermi velocity", "method": {"name": "r²SCAN", "program": "The DFT code and BoltzTraP2 26.3.1", "known_error": "In our tests on 28 metals, its plasma frequencies missed the measured ones by 13% in the median and were mostly too high, most of all in the magnets Fe and FeSn, at 1.7 and 2.6 times the measured."}, "notes": ["BoltzTraP2 interpolated the bands from 234 irreducible k-points. The sums over the Fermi surface are at 300 K, without spin–orbit coupling. The plasma frequency is Drude's, unscreened. All electrons are taken to have one mean free path λ, which isn't calculated. Correlations that make electrons heavier are left out."], "structure": {"cell": {"a": 3.176, "c": 8.177}, "sites": [["Mg", "1a", 0, 0, 0], ["Hf", "1a", 0, 0, 0.4558], ["Hf", "1b", 0.5, 0.5, 0.7077], ["Ag", "1b", 0.5, 0.5, 0.2128]], "relaxed_in": "r²SCAN", "starting_structure": "a calculated one from the Alexandria database"}, "values": {"plasma_frequency_eV": 3.89, "rms_fermi_velocity_1e5_m_per_s": 6.17, "resistivity_times_mean_free_path_1e-16_ohm_m2": 21.1, "lowest_plasma_frequency_eV": 3.67, "highest_plasma_frequency_eV": 3.99, "resistivity_times_mean_free_path_along_best_axis_1e-16_ohm_m2": 20.5, "resistivity_times_mean_free_path_along_worst_axis_1e-16_ohm_m2": 22.4}, "ground_state": {"method": "r²SCAN", "program": "dft", "energy_above_hull_meV_per_atom": 8, "magnetic_order": "none"}, "notes_on_the_results": {"notes": ["The plasma frequency is 3.99 eV in the ab plane and 3.67 along c, with a root mean square of 3.89. On their own k-mesh, these sums have 0.31 states per eV and atom at the Fermi level.", "The resistivity times λ is 20.5 × 10⁻¹⁶ Ω m² in the ab plane and 22.4 along c, with a harmonic mean of 21.1."]}, "run_times": {"this_property": ["r²SCAN single point with band energies, 3 runs (4 atoms, 576 k-points): from 17 s (bands at 98 k-points) to 28 s (bands at 320 k-points) on 4 vCPUs (AMD EPYC), summing to 71 s.", "BoltzTraP2, band interpolation and Boltzmann transport, 2 runs (4 atoms, 3 bands): 5 s (98 irreducible k-points) and 5 s (234 irreducible k-points) on 4 vCPUs (AMD EPYC).", "Together these used 5.4 vCPU-minutes."]}}